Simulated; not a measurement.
{"formula": "HfAu2", "space_group": "I4/mmm", "property": "relaxed structure and ground state", "method": {"name": "r²SCAN0", "program": "dft", "in_general": "The crystal is relaxed with density functional theory in a plane-wave PAW code, using r²SCAN0, a hybrid of r²SCAN with a quarter of exact exchange, with spin. DFT starts from a learned potential's guess (PET-MAD or PET-OMat) where that lies near the starting structure, and from the starting structure too where the guess goes far. A few collinear magnetic orders are tried wherever a moment survives, and the relaxation keeps the starting symmetry unless such an order lowers it. All this is at 0 K, for perfectly ordered crystals, without zero-point energy, spin–orbit coupling, a Hubbard U or long-range dispersion forces. Here r²SCAN relaxes each crystal first and searches its magnetic orders. r²SCAN0 then relaxes it again on a coarser k-mesh, and its energy is corrected to the usual mesh by the change that r²SCAN shows between the two. In HSE06, where we tested it, that leaves an error of about 2 meV per atom in an insulator, and up to 20 in a metal. Where both functionals give a crystal no moments and a gap of over 0.15 eV, and r²SCAN shows that the coarser mesh displaces its structure, that is corrected in the same way."}, "notes": ["r²SCAN0 began from r²SCAN's result, and ran on a coarser k-mesh. Its energy is corrected to the usual mesh by the change that r²SCAN shows between the two, which in a metal leaves it uncertain by 5 to 20 meV per atom."], "values": {"volume_Å3_per_atom": 18.19, "density_g_per_cm3": 17.42, "formation_energy_eV_per_atom": -0.613, "band_gap_eV": 0.0, "magnetic_order": "ferromagnetic", "net_spin_moment_μB_per_formula_unit": 0.31, "largest_atomic_spin_moment_μB": 0.16}, "structure": {"cell": {"a": 3.538, "c": 8.716}, "sites": [["Hf", "2a", 0, 0, 0], ["Au", "4e", 0, 0, 0.3318]], "relaxed_in": "r²SCAN0", "starting_structure": "a calculated one from the Materials Project", "before_relaxation": {"space_group": "I4/mmm", "cell": {"a": 3.546, "c": 8.713}, "sites": [["Hf", "2a", 0, 0, 0], ["Au", "4e", 0, 0, 0.3326]]}}, "notes_on_the_results": {"notes": ["Relaxed HfAu₂: space group I4/mmm, 3 atoms in the primitive cell, 18.19 Å³ per atom, 17.42 g/cm³", "Neighbours: Hf has 10 Au (2 at 2.89 and 8 at 2.90 Å) and 4 Hf at 3.54 Å. Au has 5 Au (4 at 2.88 and 1 at 2.93 Å) and 5 Hf (1 at 2.89 and 4 at 2.90 Å).", "Formation energy: −0.613 eV per atom, from hcp Hf (space group P6_3/mmc) and fcc Au (space group Fm-3m).", "Magnetism: ferromagnetic, with a net moment of 0.31 μB per formula unit (μ₀M = 0.065 T). The moments within atomic spheres, whose radii are about 0.4 of each atom's shortest bond and so grow with it, are Hf 0.16 μB. This order is the lowest that a search in r²SCAN found from five collinear starts. In r²SCAN itself, the state without moments lies 3.9 meV per Hf above parallel spins.", "r²SCAN had relaxed the crystal to 18.35 Å³ per atom.", "Band gap (r²SCAN0): none, so it is a metal."]}, "run_times": {"this_calculation": ["r²SCAN single point, 9 runs: from 3 s (3 atoms, 576 k-points, spin-polarised, light settings) to 15 s (3 atoms, 4,000 k-points, spin-polarised) on 4 vCPUs, summing to 59 s.", "r²SCAN single point, 2 runs (6 atoms, 288 k-points, spin-polarised, light settings): 7 to 12 s each on 16 vCPUs (AMD EPYC).", "r²SCAN relaxation (3 atoms, 864 k-points, spin-polarised, 5 steps): 5 s on 16 vCPUs (AMD EPYC).", "r²SCAN relaxation (3 atoms, 4,000 k-points, spin-polarised, 6 steps): 4 s on one H100 GPU.", "r²SCAN relaxation (3 atoms, 4,000 k-points, 6 steps): 23 s on 4 vCPUs (AMD EPYC).", "r²SCAN0 single point, 2 runs (3 atoms, 432 k-points): 55 s and 2.9 min (spin-polarised) on 16 vCPUs (AMD EPYC).", "r²SCAN0 relaxation, 2 runs (3 atoms, 432 k-points): 3.0 min (5 steps) and 4.8 min (spin-polarised, 4 steps) on 16 vCPUs.", "Together these used 3.3 vCPU-hours and 4 s of an H100."]}}